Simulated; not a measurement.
{"material": "Pd(001) on VB(111) (CrB structure)", "family": "metal films on borides", "design": {"metal": "Pd(001)", "substrate": "VB(111)"}, "interface": "Pd(001) on VB(111) (CrB structure)", "metal_structure": "fcc", "model": "A clean film on a clean face, at 0 K. It is strained to a common cell with at least six of its atoms to a layer, and never to a smaller one or a multiple of that, even where the two lattices match, so it usually meets the face at many different sites. The work of adhesion is the work to part them, or twice the metal's surface energy if that is less. The contact angle follows from it by the Young–Dupré equation.", "method": "r²SCAN+rVV10 with PAW at 450 eV, in the DFT code. The learned potential PET-MAD searched for the face's reconstruction and the film's placing, and DFT relaxed the lowest that it found, with the ceramic's lower half held and the film's outer layers rigid. There is no dipole correction. Each material's crystal and surface energy, and an insulator's band edges, were calculated once beforehand, and aren't among this design's timed runs.", "check_against_measurements": {"summary": "The work of adhesion was compared with published wetting, mostly read at second hand (Samsonov 1973, Passerone 2006 and 2007, and others). Nearly all is of liquid drops, whose works were divided by 0.78, the median ratio of the liquids' measured tensions to the calculated surface energies. On 18 pairs, changes were 1.21 J/m² off, against 1.36 for predicting none. All 18 were calculated to wet fully, though 13 were measured at over 90°, perhaps on oxidised faces. Each value is then twice the metal's surface energy, whatever the substrate. With one disputed pair, Cu on TiB₂, the method is no better than predicting no change. The height is unchecked. Those pairs are all on TiB₂, ZrB₂ and HfB₂, so the other borides are unchecked, as are films of Sb, Bi and compounds.", "properties": {"work of adhesion": {"bar": "missed, with an error in a change of 1.21 J/m² where at most 0.45 was allowed, and 55% of signs right where 80% were needed", "least_change_taken_as_resolved": "1.3 J/m²"}}}, "caution": "Some of these results are doubtful; see the notes after them.", "work_of_adhesion_J_per_m2": 4.2, "work_to_part_J_per_m2": 4.3, "work_to_part_before_sides_relax_J_per_m2": 4.61, "work_to_part_by_PET_MAD_J_per_m2": 3.71, "given_back_as_sides_relax_J_per_m2": {"film": 0.15, "ceramic": 0.16}, "contact_angle_degrees": 0, "metal_surface_energy_J_per_m2": 2.1, "ceramic_surface_energy_mean_of_both_faces_J_per_m2": 3.82, "first_layer_above_highest_ceramic_atom_angstrom": 1.59, "first_layer_to_nearest_ceramic_atom": {"Pd–B": {"least_angstrom": 1.99, "mean_angstrom": 2.31, "film_atoms": 9, "film_atoms_near_the_least": 6, "near_means_within_angstrom": 0.35}, "Pd–V": {"least_angstrom": 2.32, "mean_angstrom": 2.53, "film_atoms": 9, "film_atoms_near_the_least": 7, "near_means_within_angstrom": 0.35}}, "in_the_top_angstrom_of_a_cell_of_the_bare_face": "2 B and 2 V", "area_angstrom2": 69.9, "film_principal_strains": [0.055, -0.0275], "angle_as_laid_between_film_shortest_in_plane_bond_and_face_shortest_repeat_degrees": 0.0, "k_mesh": [3, 3, 1], "crystals": ["VB is indexed in Cmcm, with a = 3.025 Å, b = 7.993 Å, c = 2.954 Å, as DFT relaxed it. It started from the Crystallography Open Database's entry 2107291, which PET-MAD relaxed first."], "structure_relaxed_by_PET_MAD": {"cell_angstrom": [[2.141, 8.181, 0.0], [-8.547, 0.0, 0.0], [0.0, 0.0, 27.568]], "elements": ["B", "B", "B", "B", "V", "V", "V", "V", "V", "V", "V", "V", "B", "B", "B", "B", "B", "B", "B", "B", "V", "V", "V", "V", "V", "V", "V", "V", "B", "B", "B", "B", "B", "B", "B", "B", "V", "V", "V", "V", "V", "V", "V", "V", "B", "B", "B", "B", "B", "B", "B", "B", "V", "V", "V", "V", "V", "V", "V", "V", "B", "B", "B", "B", "B", "B", "B", "B", "V", "V", "V", "V", "V", "V", "V", "V", "B", "B", "B", "B", "Pd", "Pd", "Pd", "Pd", "Pd", "Pd", "Pd", "Pd", "Pd", "Pd", "Pd", "Pd", "Pd", "Pd", "Pd", "Pd", "Pd", "Pd", "Pd", "Pd", "Pd", "Pd", "Pd", "Pd", "Pd", "Pd", "Pd", "Pd", "Pd", "Pd", "Pd", "Pd", "Pd", "Pd", "Pd", "Pd"], "positions_angstrom": [[-3.172, 3.619, 5.5], [-7.445, 3.619, 5.5], [-2.101, 7.709, 5.5], [-6.375, 7.709, 5.5], [-0.024, 1.686, 5.672], [-4.297, 1.686, 5.672], [1.047, 5.777, 5.672], [-3.226, 5.777, 5.672], [-2.092, 0.062, 6.098], [-6.365, 0.062, 6.098], [-1.021, 4.152, 6.098], [-5.295, 4.152, 6.098], [-2.204, 2.276, 6.079], [-6.477, 2.276, 6.079], [-1.133, 6.367, 6.079], [-5.407, 6.367, 6.079], [-3.124, 1.46, 7.49], [-7.398, 1.46, 7.49], [-2.054, 5.551, 7.49], [-6.327, 5.551, 7.49], [-3.235, 3.667, 7.68], [-7.508, 3.667, 7.68], [-2.164, 7.758, 7.68], [-6.438, 7.758, 7.68], [-1.03, 2.022, 8.067], [-5.303, 2.022, 8.067], [0.041, 6.113, 8.067], [-4.232, 6.113, 8.067], [-2.199, 0.146, 8.267], [-6.472, 0.146, 8.267], [-1.128, 4.237, 8.267], [-5.402, 4.237, 8.267], [-2.066, 3.414, 9.541], [-6.34, 3.414, 9.541], [-0.996, 7.505, 9.541], [-5.269, 7.505, 9.541], [-3.236, 1.535, 9.714], [-7.51, 1.535, 9.714], [-2.166, 5.626, 9.714], [-6.439, 5.626, 9.714], [0.039, 3.981, 10.136], [-4.226, 3.983, 10.137], [1.114, 8.077, 10.125], [-3.158, 8.07, 10.136], [-1.124, 2.104, 10.305], [-5.396, 2.1, 10.3], [-0.064, 6.189, 10.296], [-4.319, 6.189, 10.307], [-2.07, 1.287, 11.59], [-6.342, 1.28, 11.585], [-1.004, 5.372, 11.611], [-5.266, 5.371, 11.588], [-2.16, 3.49, 11.79], [-6.431, 3.488, 11.768], [-1.094, 7.583, 11.767], [-5.358, 7.575, 11.765], [0.043, 1.852, 12.217], [-4.239, 1.851, 12.203], [1.107, 5.934, 12.148], [-3.16, 5.94, 12.253], [-0.062, 4.054, 12.367], [-4.332, 4.062, 12.365], [1.013, 8.151, 12.33], [-3.261, 8.145, 12.36], [-0.978, 3.231, 13.694], [-5.272, 3.231, 13.683], [0.078, 7.324, 13.618], [-4.177, 7.331, 13.686], [-2.143, 1.335, 13.795], [-6.47, 1.339, 13.753], [-1.097, 5.432, 13.844], [-5.375, 5.45, 13.773], [-3.186, 3.769, 14.211], [-7.398, 3.812, 14.185], [-2.085, 7.924, 14.18], [-6.366, 7.848, 14.142], [-0.037, 1.926, 14.463], [-4.346, 1.908, 14.404], [1.029, 6.007, 14.235], [-3.258, 6.025, 14.568], [-9.578, 9.611, 16.16], [-6.976, 8.825, 16.232], [-12.822, 7.702, 15.9], [-10.153, 6.746, 16.245], [-7.498, 5.916, 16.218], [-13.375, 4.982, 16.177], [-10.804, 4.142, 16.363], [-6.207, 11.4, 16.318], [-12.15, 10.576, 16.044], [-10.451, 11.36, 18.191], [-7.861, 10.483, 18.246], [-5.174, 9.584, 18.141], [-11.183, 8.657, 18.12], [-8.545, 7.778, 18.167], [-5.891, 6.911, 18.129], [-11.868, 5.97, 18.21], [-9.168, 5.057, 18.259], [-6.57, 4.148, 18.173], [-9.476, 9.593, 20.122], [-6.865, 8.684, 20.122], [-12.8, 7.775, 20.122], [-10.189, 6.866, 20.122], [-7.578, 5.957, 20.122], [-13.514, 5.048, 20.122], [-10.903, 4.139, 20.122], [-6.151, 11.411, 20.122], [-12.087, 10.502, 20.122], [-10.424, 11.411, 22.068], [-7.813, 10.502, 22.068], [-5.202, 9.593, 22.068], [-11.138, 8.684, 22.068], [-8.527, 7.775, 22.068], [-5.916, 6.866, 22.068], [-11.852, 5.957, 22.068], [-9.241, 5.048, 22.068], [-6.63, 4.139, 22.068]]}, "structure_relaxed_by_DFT": {"cell_angstrom": [[2.141, 8.181, 0.0], [-8.547, 0.0, 0.0], [0.0, 0.0, 27.568]], "elements": ["B", "B", "B", "B", "V", "V", "V", "V", "V", "V", "V", "V", "B", "B", "B", "B", "B", "B", "B", "B", "V", "V", "V", "V", "V", "V", "V", "V", "B", "B", "B", "B", "B", "B", "B", "B", "V", "V", "V", "V", "V", "V", "V", "V", "B", "B", "B", "B", "B", "B", "B", "B", "V", "V", "V", "V", "V", "V", "V", "V", "B", "B", "B", "B", "B", "B", "B", "B", "V", "V", "V", "V", "V", "V", "V", "V", "B", "B", "B", "B", "Pd", "Pd", "Pd", "Pd", "Pd", "Pd", "Pd", "Pd", "Pd", "Pd", "Pd", "Pd", "Pd", "Pd", "Pd", "Pd", "Pd", "Pd", "Pd", "Pd", "Pd", "Pd", "Pd", "Pd", "Pd", "Pd", "Pd", "Pd", "Pd", "Pd", "Pd", "Pd", "Pd", "Pd", "Pd", "Pd"], "positions_angstrom": [[-3.172, 3.619, 5.5], [-7.445, 3.619, 5.5], [-2.101, 7.709, 5.5], [-6.375, 7.709, 5.5], [-0.024, 1.686, 5.672], [-4.297, 1.686, 5.672], [1.047, 5.777, 5.672], [-3.226, 5.777, 5.672], [-2.092, 0.062, 6.098], [-6.365, 0.062, 6.098], [-1.021, 4.152, 6.098], [-5.295, 4.152, 6.098], [-2.204, 2.276, 6.079], [-6.477, 2.276, 6.079], [-1.133, 6.367, 6.079], [-5.407, 6.367, 6.079], [-3.124, 1.46, 7.49], [-7.398, 1.46, 7.49], [-2.054, 5.551, 7.49], [-6.327, 5.551, 7.49], [-3.235, 3.667, 7.68], [-7.508, 3.667, 7.68], [-2.164, 7.758, 7.68], [-6.438, 7.758, 7.68], [-1.03, 2.022, 8.067], [-5.303, 2.022, 8.067], [0.041, 6.113, 8.067], [-4.232, 6.113, 8.067], [-2.199, 0.146, 8.267], [-6.472, 0.146, 8.267], [-1.128, 4.237, 8.267], [-5.402, 4.237, 8.267], [-2.066, 3.414, 9.541], [-6.34, 3.414, 9.541], [-0.996, 7.505, 9.541], [-5.269, 7.505, 9.541], [-3.236, 1.535, 9.714], [-7.51, 1.535, 9.714], [-2.166, 5.626, 9.714], [-6.439, 5.626, 9.714], [0.04, 3.984, 10.133], [-4.226, 3.983, 10.131], [1.116, 8.078, 10.117], [-3.159, 8.072, 10.131], [-1.127, 2.106, 10.305], [-5.402, 2.102, 10.304], [-0.069, 6.192, 10.295], [-4.322, 6.191, 10.311], [-2.07, 1.285, 11.573], [-6.342, 1.278, 11.577], [-1.006, 5.372, 11.597], [-5.265, 5.368, 11.577], [-2.168, 3.495, 11.776], [-6.439, 3.49, 11.763], [-1.102, 7.585, 11.752], [-5.365, 7.578, 11.761], [0.044, 1.855, 12.194], [-4.239, 1.852, 12.182], [1.107, 5.937, 12.128], [-3.164, 5.939, 12.236], [-0.069, 4.059, 12.356], [-4.338, 4.061, 12.352], [1.007, 8.151, 12.311], [-3.266, 8.145, 12.345], [-0.986, 3.233, 13.68], [-5.276, 3.232, 13.677], [0.076, 7.328, 13.596], [-4.182, 7.331, 13.668], [-2.149, 1.338, 13.754], [-6.465, 1.339, 13.746], [-1.1, 5.442, 13.816], [-5.379, 5.454, 13.752], [-3.186, 3.77, 14.214], [-7.404, 3.832, 14.189], [-2.076, 7.936, 14.183], [-6.37, 7.859, 14.15], [-0.048, 1.927, 14.432], [-4.337, 1.903, 14.378], [1.021, 6.008, 14.226], [-3.269, 6.032, 14.57], [-9.541, 9.62, 16.112], [-6.926, 8.817, 16.231], [-12.813, 7.745, 15.871], [-10.143, 6.769, 16.226], [-7.507, 5.928, 16.212], [-13.415, 5.033, 16.147], [-10.816, 4.195, 16.306], [-6.212, 11.404, 16.297], [-12.136, 10.618, 15.996], [-10.441, 11.382, 18.136], [-7.866, 10.498, 18.198], [-5.15, 9.599, 18.1], [-11.173, 8.676, 18.069], [-8.538, 7.79, 18.126], [-5.879, 6.914, 18.099], [-11.862, 5.988, 18.17], [-9.171, 5.065, 18.215], [-6.564, 4.142, 18.139], [-9.466, 9.601, 20.058], [-6.855, 8.692, 20.058], [-12.791, 7.783, 20.058], [-10.18, 6.874, 20.058], [-7.569, 5.965, 20.058], [-13.504, 5.056, 20.058], [-10.893, 4.147, 20.058], [-6.141, 11.419, 20.058], [-12.077, 10.51, 20.058], [-10.414, 11.419, 22.004], [-7.804, 10.51, 22.004], [-5.192, 9.601, 22.004], [-11.128, 8.692, 22.004], [-8.517, 7.783, 22.004], [-5.906, 6.874, 22.004], [-11.842, 5.965, 22.004], [-9.231, 5.056, 22.004], [-6.62, 4.147, 22.004]]}, "work_of_adhesion_is_capped": "The calculated work to part is larger than the metal's own work of cohesion, so the work of adhesion is the latter. The work to part is the interface's, and a margin of under about 0.1 J/m² doesn't settle which would break first.", "notes_on_the_results": {"warnings": ["The ceramic's top, from which the height is taken, is at its highest B, and 0.23 Å above the bare face's. Of the atoms in its outer 1 Å, 1 of 8 B has risen by 0.23 Å and 2 of 8 B have sunk by 0.11 to 0.17 Å. The rest have kept their heights within 0.1 Å."]}, "run_times": ["search of a film's placings with PET-MAD (116 atoms): 53 s on 16 vCPUs (AMD EPYC).", "r²SCAN+rVV10 relaxation of a slab, 5 runs (36 to 116 atoms): 31 to 189 s each on 16 vCPUs (Intel Xeon)."]}